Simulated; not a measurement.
{"formula": "CsYP4O12", "space_group": "P2_1/c", "property": "electric field gradients and quadrupole couplings", "method": {"name": "r²SCAN", "program": "dft", "known_error": "In our tests on 74 crystals, 83 quadrupole couplings of various elements lay typically 10% from the measured ones, and within 25% four times in five, though small ones can be far off."}, "notes": ["The gradients are for atoms at rest. Vzz is the tensor's principal value of largest size. A coupling is the size of eQVzz/h, for the isotope's tabulated quadrupole moment Q (Stone, IAEA, INDC(NDS)-0833, 2021). A site's number counts its element's sites in the structure's order.", "The remaining notes are on the crystal's structure and ground state.", "The gap in r²SCAN is typically 20 to 30% too narrow, by our tests."], "caution": "Some of these results are doubtful; see the notes after them.", "structure": {"cell": {"a": 10.281, "b": 8.885, "c": 12.868, "beta": 123.54}, "sites": [["Cs", "4e", 0.2196, 0.064, 0.0407], ["Y", "4e", 0.3163, 0.7267, 0.819], ["P", "4e", 0.0307, 0.0271, 0.2869], ["P", "4e", 0.1995, 0.6096, 0.0271], ["P", "4e", 0.329, 0.1732, 0.3697], ["P", "4e", 0.3895, 0.0913, 0.743], ["O", "4e", 0.0414, 0.5455, 0.9063], ["O", "4e", 0.0788, 0.5841, 0.7273], ["O", "4e", 0.1263, 0.5959, 0.2935], ["O", "4e", 0.1601, 0.1583, 0.3494], ["O", "4e", 0.1627, 0.7118, 0.0993], ["O", "4e", 0.2696, 0.0473, 0.6], ["O", "4e", 0.2818, 0.2073, 0.7597], ["O", "4e", 0.2974, 0.6693, 0.9843], ["O", "4e", 0.3735, 0.0299, 0.3377], ["O", "4e", 0.4235, 0.5424, 0.3237], ["O", "4e", 0.4326, 0.2449, 0.4934], ["O", "4e", 0.4782, 0.6765, 0.7444]], "relaxed_in": "r²SCAN", "starting_structure": "a calculated one from the Materials Project"}, "values": {"sites": {"Cs": {"Vzz_1e21_V_per_m2": -6.51, "asymmetry": 0.34, "isotope": "133Cs", "quadrupole_coupling_size_MHz": 0.54, "highest_NQR_line_MHz": 0.114}, "Y": {"Vzz_1e21_V_per_m2": 5.54, "asymmetry": 0.84}, "P1": {"Vzz_1e21_V_per_m2": -7.35, "asymmetry": 0.54}, "P2": {"Vzz_1e21_V_per_m2": -7.46, "asymmetry": 0.58}, "P3": {"Vzz_1e21_V_per_m2": -7.94, "asymmetry": 0.42}, "P4": {"Vzz_1e21_V_per_m2": -7.72, "asymmetry": 0.34}, "O1": {"Vzz_1e21_V_per_m2": 13.1, "asymmetry": 0.51, "Vzz_axis": "at 26° to its shortest bond (to P)", "isotope": "17O", "quadrupole_coupling_size_MHz": 8.12, "highest_NQR_line_MHz": 2.33}, "O2": {"Vzz_1e21_V_per_m2": 8.36, "asymmetry": 0.19, "Vzz_axis": "towards a neighbouring P", "isotope": "17O", "quadrupole_coupling_size_MHz": 5.17, "highest_NQR_line_MHz": 1.54}, "O3": {"Vzz_1e21_V_per_m2": 8.92, "asymmetry": 0.01, "Vzz_axis": "towards a neighbouring P", "isotope": "17O", "quadrupole_coupling_size_MHz": 5.52, "highest_NQR_line_MHz": 1.66}, "O4": {"Vzz_1e21_V_per_m2": 13.4, "asymmetry": 0.34, "Vzz_axis": "at 24° to its shortest bond (to P)", "isotope": "17O", "quadrupole_coupling_size_MHz": 8.3, "highest_NQR_line_MHz": 2.44}, "O5": {"Vzz_1e21_V_per_m2": 8.52, "asymmetry": 0.4, "Vzz_axis": "towards a neighbouring P", "isotope": "17O", "quadrupole_coupling_size_MHz": 5.28, "highest_NQR_line_MHz": 1.54}, "O6": {"Vzz_1e21_V_per_m2": 13.9, "asymmetry": 0.4, "Vzz_axis": "at 24° to its shortest bond (to P)", "isotope": "17O", "quadrupole_coupling_size_MHz": 8.58, "highest_NQR_line_MHz": 2.5}, "O7": {"Vzz_1e21_V_per_m2": 13.4, "asymmetry": 0.51, "Vzz_axis": "at 24° to its shortest bond (to P)", "isotope": "17O", "quadrupole_coupling_size_MHz": 8.29, "highest_NQR_line_MHz": 2.38}, "O8": {"Vzz_1e21_V_per_m2": 8.68, "asymmetry": 0.06, "Vzz_axis": "towards a neighbouring P", "isotope": "17O", "quadrupole_coupling_size_MHz": 5.38, "highest_NQR_line_MHz": 1.61}, "O9": {"Vzz_1e21_V_per_m2": 8.55, "asymmetry": 0.15, "Vzz_axis": "towards a neighbouring P", "isotope": "17O", "quadrupole_coupling_size_MHz": 5.3, "highest_NQR_line_MHz": 1.58}, "O10": {"Vzz_1e21_V_per_m2": 8.34, "asymmetry": 0.16, "Vzz_axis": "towards a neighbouring P", "isotope": "17O", "quadrupole_coupling_size_MHz": 5.16, "highest_NQR_line_MHz": 1.54}, "O11": {"Vzz_1e21_V_per_m2": 8.69, "asymmetry": 0.05, "Vzz_axis": "towards a neighbouring P", "isotope": "17O", "quadrupole_coupling_size_MHz": 5.38, "highest_NQR_line_MHz": 1.61}, "O12": {"Vzz_1e21_V_per_m2": 8.83, "asymmetry": 0.12, "Vzz_axis": "towards a neighbouring P", "isotope": "17O", "quadrupole_coupling_size_MHz": 5.47, "highest_NQR_line_MHz": 1.64}}}, "ground_state": {"method": "r²SCAN", "program": "dft", "energy_above_hull_meV_per_atom": 0, "magnetic_order": "none"}, "notes_on_the_results": {"notes": ["By Löwdin's projections, O4's p orbital along the axis of Vzz holds 1.48 electrons, and the two across it 1.80 each on average; O6's p orbital along the axis of Vzz holds 1.48 electrons, and the two across it 1.81 each on average; O7's p orbital along the axis of Vzz holds 1.48 electrons, and the two across it 1.80 each on average. These counts move charge from anions to cations, so they compare only between sites with like neighbours, and to about 0.03 electron. In our tests such counts followed large changes of a gradient, but not always those of about 10%.", "Where the asymmetry is near 1, Vzz's sign and axis say little."]}, "run_times": {"this_property": ["r²SCAN single point with electric field gradients (72 atoms, 48 k-points): 33 s on 16 vCPUs (AMD EPYC).", "r²SCAN single point (72 atoms, 48 k-points): 54 s on 16 vCPUs (AMD EPYC).", "Together these used 23 vCPU-minutes."]}}